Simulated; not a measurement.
{"formula": "AgS2", "space_group": "Cc", "property": "band gap", "method": {"name": "HSE06, without phonons or spin–orbit coupling, but for the values that name the coupling", "program": "dft", "known_error": "In our tests on 80 compounds of Cu or Ag, HSE06 missed the measured gap by 0.35 eV on average, and was usually too narrow."}, "notes": ["Coordinates of k are in the reciprocal axes of the conventional cell."], "caution": "The crystal's structure or ground state is in some doubt; see the notes after the results.", "values": {"band_gap_eV": 2.61, "gap_type": "direct", "valence_top_at": "Γ", "conduction_bottom_at": "Γ", "least_direct_gap_eV": 2.61, "band_gap_with_spin_orbit_eV": 2.59}, "structure": {"cell": {"a": 6.387, "b": 11.119, "c": 7.864, "beta": 111.32}, "sites": [["Ag", "4a", 0, 0.0403, 0], ["Ag", "4a", 0.0348, 0.3029, 0.548], ["S", "4a", 0.0312, 0.3655, 0.0825], ["S", "4a", 0.3825, 0.3811, 0.1823], ["S", "4a", 0.4258, 0.0135, 0.1821], ["S", "4a", 0.4682, 0.2767, 0.7259]], "relaxed_in": "r²SCAN", "starting_structure": "a calculated one from the Open Quantum Materials Database"}, "ground_state": {"method": "r²SCAN", "program": "dft", "energy_above_hull_meV_per_atom": 75, "band_gap_eV": 1.82, "magnetic_order": "none"}, "notes_on_the_results": {"notes": ["The valence bands are as high at a point near k = (0.31, 0.98, −0.47), to within 0.01 eV.", "The gap with spin–orbit coupling is HSE06's, less the 0.02 eV that the coupling takes from the gap in r²SCAN on this structure.", "The remaining notes are on the crystal's structure and ground state.", "The crystal lies 75 meV per atom above another structure of this formula, one built by analogy in space group Pa-3."]}, "run_times": {"this_property": ["HSE06 single point with band energies (12 atoms, 36 k-points, bands at 6 k-points): 28 s on 16 vCPUs (AMD EPYC).", "r²SCAN+SOC single point with band energies (12 atoms, 40 k-points, with a search for the band edges over many further k-points): 46 s on 16 vCPUs (AMD EPYC).", "Together these used 20 vCPU-minutes.", "Of these, the runs added for a study of the band edges with spin–orbit coupling (methods run: r²SCAN+SOC) used 12 vCPU-minutes.", "A calculation may also rest on runs that weren't added for it."]}}